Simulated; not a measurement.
{"formula": "MgSn(PO4)2", "space_group": "C2/m", "property": "relaxed structure and formation energy", "method": {"name": "r²SCAN", "program": "dft", "known_error": "On oxides and halides in our tests, it missed measured formation enthalpies by 0.07 eV per atom and volumes by 1% on average. Its competing phases and elements may have used any of our builds. Put on one zero, their energies agreed within 0.13 meV per atom in nine of ten, but about one magnetic run in fifty ended in another state."}, "notes": ["A learned potential took the relaxation's first steps, and DFT finished it. No distortion of lower symmetry was looked for, except any that an order of spins or orbitals brings, so the crystal may be unstable against one.", "The values with spin–orbit coupling rest on a further run, with no atom moved. All the others leave it out.", "The hull is built from a list of measured and predicted phases of these elements, in the same method. Most of those were relaxed by a learned potential and then loosely by DFT, which in a few left the potential's cell as it was.", "A label such as O1 counts that element's sites, in the structure's order.", "Through its 6 O, Mg shares edges with 2 Sn, and corners with 6 P. Through its 6 O, Sn shares edges with 2 Mg, and corners with 6 P. Through its 4 O, P shares corners with 3 Mg and 3 Sn.", "Our list of phases has no other structure of this formula, so none was compared.", "The gap in r²SCAN is typically 20 to 30% too narrow, by our tests."], "values": {"formation_energy_eV_per_atom": -2.425, "energy_above_hull_meV_per_atom": 11, "cohesive_energy_eV_per_atom": 5.3, "band_gap_eV": 3.78, "gap_is_direct": false, "least_direct_gap_eV": 3.85, "density_g_per_cm3": 4.05, "volume_Å3_per_atom": 11.39, "magnetic_order": "none", "formation_energy_with_spin_orbit_eV_per_atom": -2.423, "band_gap_with_spin_orbit_eV": 3.79, "least_direct_gap_with_spin_orbit_eV": 3.85, "dimensions_of_bonding": 3, "is_polar": false, "nearest_neighbours_Å": {"P–O": 1.48, "Mg–O": 1.96, "Sn–O": 2.01}, "neighbours": {"Mg": "6 O (2 at 1.96 and 4 at 2.21 Å, the nearest two 180° apart) [MgO₆ octahedron, uneven bonds, angles 76 to 104°]", "Sn": "6 O (2 at 2.01 and 4 at 2.09 Å) [SnO₆ octahedron, angles 81 to 99°]", "P": "4 O (1 at 1.48, 1 at 1.54 and 2 at 1.57 Å)", "O1": "1 P at 1.48 Å and 1 Mg at 1.96 Å", "O2": "1 P at 1.54 Å and 1 Sn at 2.01 Å (P–O–Sn 131°)", "O3": "1 P at 1.57 Å, 1 Sn at 2.09 Å and 1 Mg at 2.21 Å"}, "shortest_distances_of_other_pairs_Å": {"Mg–Sn": 3.28}, "lowest_mixture_of_other_formulas": [{"formula": "Mg2P2O7", "space_group": "P2_1/c", "share_of_atoms": 0.458, "formation_energy_eV_per_atom": -2.772, "structure_is_from": "the Materials Project"}, {"formula": "SnP2O7", "space_group": "P-1", "share_of_atoms": 0.417, "formation_energy_eV_per_atom": -2.238, "structure_is_from": "the Materials Project"}, {"formula": "SnO2", "space_group": "P4_2/mnm", "share_of_atoms": 0.125, "formation_energy_eV_per_atom": -1.869, "structure_is_from": "the Materials Project"}], "energy_above_that_mixture_meV_per_atom": 11}, "structure": {"cell": {"a": 7.917, "b": 5.265, "c": 6.558, "beta": 91.28}, "sites": [["Mg", "2a", 0, 0, 0], ["Sn", "2c", 0, 0, 0.5], ["P", "4i", 0.3488, 0, 0.2544], ["O", "4i", 0.2432, 0, 0.0644], ["O", "4i", 0.2499, 0, 0.4537], ["O", "8j", 0.0347, 0.2584, 0.7385]], "relaxed_in": "r²SCAN", "before_relaxation": {"source": "a calculated one, made by putting other elements into a structure from the Materials Project or the Crystallography Open Database and relaxing it with the learned potential PET-OMat", "space_group": "C2/m", "cell": {"a": 8.048, "b": 5.313, "c": 6.687, "beta": 91.59}, "sites": [["Mg", "2a", 0, 0, 0], ["Sn", "2c", 0, 0, 0.5], ["P", "4i", 0.346, 0, 0.2562], ["O", "4i", 0.2403, 0, 0.0682], ["O", "4i", 0.249, 0, 0.4535], ["O", "8j", 0.0376, 0.2589, 0.738]]}}, "notes_on_the_results": {"notes": ["The formation energy is relative to hcp Mg, grey Sn, black P (measured enthalpies usually start from red P or else from white P, which lies higher) and O₂ molecules.", "No moments survive from a start with parallel spins.", "The band gap is indirect, from the zone-boundary point k = (0, 0, 0.5) to Γ. The least direct gap lies at Γ. Here k is in the reciprocal axes of the conventional cell."]}, "run_times": {"relaxation_and_ground_state": ["The learned potential PET-MAD, first guess at the structure, which DFT may not use (12 atoms): 10 s on 4 vCPUs (Intel Xeon).", "r²SCAN single point, 3 runs (12 atoms): from 9 s (48 k-points) to 15 s (288 k-points) on 4 vCPUs (AMD EPYC), summing to 39 s.", "r²SCAN relaxation (12 atoms, 75 k-points, 6 steps): 13 s on 4 vCPUs (AMD EPYC).", "r²SCAN single point with band energies (12 atoms, 75 k-points, bands at 150 k-points): 6 s on 16 vCPUs (AMD EPYC).", "r²SCAN single point with band energies (12 atoms, 75 k-points, bands at 21 k-points): 11 s on 4 vCPUs (AMD EPYC).", "r²SCAN+SOC single point with band energies (12 atoms, 48 k-points, bands at 11 k-points): 5 s on 16 vCPUs (AMD EPYC).", "Together these used 7.8 vCPU-minutes."]}}